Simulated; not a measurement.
{"formula": "Mg2PdSn2", "space_group": "C2/m", "property": "electric field gradients and quadrupole couplings", "method": {"name": "r²SCAN", "program": "our DFT code", "known_error": "In our tests on 74 crystals, 83 quadrupole couplings of various elements lay typically 10% from the measured ones, and within 25% four times in five, though small ones can be far off."}, "notes": ["The gradients are for atoms at rest. Vzz is the tensor's principal value of largest size. A coupling is the size of eQVzz/h, for the isotope's tabulated quadrupole moment Q (Stone, IAEA, INDC(NDS)-0833, 2021). A site's number counts its element's sites in the structure's order.", "Spin–orbit coupling is left out, which can move the gradients at and beside Sn. In our tests it moved some heavy elements' by next to nothing, and Bi's in Bi₂Se₃ by over half.", "The gradient at Pd is what is left of large parts that cancel. In our repeats of gradients over 0.3 × 10²¹ V/m² that passed our other checks, our DFT code's and VASP's sizes differed by over a quarter at 3 of 36 sites of Pd and 12 of 55 of Pt.", "The remaining notes are on the crystal's structure and ground state.", "r²SCAN puts grey tin, the reference for Sn, about 0.1 eV per atom too far below white tin, the metal (against the real difference in Mehl et al., arXiv:2010.07168). So a metal's formation energy can be about 0.1 eV too high for each Sn atom, as our fit to measured intermetallics also finds, with a wide scatter. That changes its energy above the hull only where elemental Sn is a competing phase."], "caution": "Some of these results are doubtful; see the notes after them.", "structure": {"cell": {"a": 9.928, "b": 4.199, "c": 10.651, "beta": 98.69}, "sites": [["Mg", "4i", 0.0918, 0, 0.1909], ["Mg", "4i", 0.4059, 0, 0.3432], ["Pd", "4i", 0.1938, 0, 0.8105], ["Sn", "4i", 0.3019, 0, 0.593], ["Sn", "4i", 0.3659, 0, 0.0435]], "relaxed_in": "r²SCAN", "starting_structure": "a calculated one from the Alexandria database"}, "values": {"sites": {"Mg1": {"Vzz_1e21_V_per_m2": -1.72, "asymmetry": 0.72, "Vzz_axis": "along a (towards a neighbouring Pd)", "isotope": "25Mg", "quadrupole_coupling_size_MHz": 8.25, "highest_NQR_line_MHz": 2.29}, "Mg2": {"Vzz_1e21_V_per_m2": 0.81, "asymmetry": 0.04, "Vzz_axis": "towards a neighbouring Sn", "isotope": "25Mg", "quadrupole_coupling_size_MHz": 3.91, "highest_NQR_line_MHz": 1.17}, "Pd": {"Vzz_1e21_V_per_m2": -4.19, "asymmetry": 0.05, "isotope": "105Pd", "quadrupole_coupling_size_MHz": 66.9, "highest_NQR_line_MHz": 20.1}, "Sn1": {"Vzz_1e21_V_per_m2": -14.9, "asymmetry": 0.36}, "Sn2": {"Vzz_1e21_V_per_m2": 12.3, "asymmetry": 0.81}}}, "ground_state": {"method": "r²SCAN", "program": "our DFT code", "energy_above_hull_meV_per_atom": 31, "magnetic_order": "none"}, "notes_on_the_results": {"notes": ["At Pd, Sn1 and Sn2, a coarser mesh of k-points may change the gradient by up to a quarter, or by 0.04 × 10²¹ V/m² where it is small.", "Where the asymmetry is near 1, Vzz's sign and axis say little.", "The remaining notes are on the crystal's structure and ground state.", "The crystal's relaxation began in space group P-1 with 10 atoms in the primitive cell, and ended within 0.03 Å of the higher symmetry of space group C2/m.", "Another structure of this formula, one built by analogy with a form of Li₂PdSn₂, in space group I4_1/amd, lies 11 meV per atom below the crystal."]}, "run_times": {"this_property": ["Our DFT code, r²SCAN single point with electric field gradients, 2 runs (10 atoms): 73 s (900 k-points) and 90 s (1,920 k-points) on 16 vCPUs (Intel Xeon)."]}}